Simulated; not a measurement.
{"formula": "AgMg2InSe4", "space_group": "I-42m", "property": "phonon spectrum", "method": {"name": "harmonic phonons by finite displacements in r²SCAN+rVV10", "program": "The DFT code for the forces and phonopy 4.13 for the interpolation, with our own scripts for the force constants and sums", "known_error": "In our tests of r²SCAN on insulators without moments, the highest optical frequency at Γ, without any longitudinal shift, was typically 1.3% from the measured one (91 crystals) and the entropy at 298 K 1.2% (62), with nine in ten within about 6 and 4%, but one soft polar mode was 30% too low."}, "notes": ["The force constants are from frozen waves at 4 distinct wavevectors, on a superlattice that is at least 12 Å across.", "The LO–TO splitting is from Born charges and ε∞ found by perturbation theory with r²SCAN.", "The optical frequencies at Γ are without the shift of the longitudinal modes.", "The sums over the modes are given whether or not the crystal survives to each temperature, and leave out anharmonicity and thermal expansion.", "An instability between the calculated wavevectors could be missed, as could a weak one to a uniform strain.", "The Debye temperature is that of a Debye spectrum with the same mean frequency, and can lie far from the usual one, which rests on the sound waves.", "The dispersion's lines are in the reciprocal axes of the conventional cell, and run from Γ up to the wave that doubles the primitive cell. A point with * is interpolated, which is least sure for the lowest branches, and can make a real mode imaginary. At ζ = 0 the longitudinal modes have their shift for that direction.", "Wavevectors q are in the reciprocal axes of the conventional cell.", "The remaining notes are on the crystal's structure and ground state.", "r²SCAN+rVV10 puts Cu's and Ag's filled d levels too high, so such a compound's gap is typically 0.6 to 1.1 eV too narrow, and can close."], "values": {"has_imaginary_modes": false, "highest_frequency_cm-1": 316, "optical_frequencies_at_gamma_cm-1": [44, 44, 50, 81, 81, 95, 141, 142, 142, 154, 163, 187, 206, 206, 215, 265, 281, 281, 282, 285, 285], "highest_longitudinal_frequency_at_gamma_cm-1": 316, "frequencies_at_zone_boundary_cm-1": {"q = (1/2, 1/2, 0)": [31, 36, 37, 40, 50, 60, 63, 75, 126, 129, 134, 141, 152, 169, 182, 210, 210, 217, 274, 278, 281, 284, 289, 300], "q = (0, 0, 1)": [35, 35, 40, 54, 54, 62, 62, 76, 84, 120, 142, 142, 155, 174, 181, 209, 209, 226, 262, 279, 279, 295, 295, 316], "q = (1/2, 0, 1/2)": [36, 38, 44, 51, 59, 62, 88, 90, 113, 116, 135, 136, 155, 159, 180, 210, 215, 218, 268, 269, 283, 283, 299, 303]}, "dispersion_cm-1": {"(ζ, 0, 0)": {"ζ = 0": [0, 0, 0, 44, 44, 50, 81, 82, 95, 141, 142, 145, 154, 163, 187, 206, 215, 217, 265, 281, 282, 283, 285, 313], "ζ = 1/4*": [23, 27, 41, 46, 53, 56, 76, 83, 97, 132, 140, 144, 156, 161, 183, 209, 213, 218, 264, 276, 282, 286, 288, 310], "ζ = 1/2*": [33, 42, 43, 49, 58, 62, 84, 92, 109, 122, 132, 138, 155, 159, 180, 210, 215, 218, 267, 271, 284, 288, 292, 303], "ζ = 3/4*": [36, 39, 42, 55, 56, 59, 75, 79, 101, 123, 138, 139, 157, 163, 179, 209, 214, 221, 263, 282, 283, 292, 297, 302], "ζ = 1": [35, 35, 40, 54, 54, 62, 62, 76, 84, 120, 142, 142, 155, 174, 181, 209, 209, 226, 262, 279, 279, 295, 295, 316]}, "(ζ, ζ, 0)": {"ζ = 0": [0, 0, 0, 44, 44, 50, 81, 82, 95, 141, 142, 145, 154, 163, 187, 206, 215, 217, 265, 281, 282, 283, 285, 313], "ζ = 1/8*": [16, 22, 33, 44, 47, 54, 76, 83, 96, 137, 139, 147, 155, 163, 185, 208, 214, 218, 264, 279, 282, 285, 286, 311], "ζ = 1/4*": [28, 37, 42, 45, 55, 65, 67, 89, 94, 132, 133, 147, 155, 164, 183, 209, 212, 218, 265, 275, 282, 286, 289, 306], "ζ = 3/8*": [34, 37, 39, 42, 60, 60, 68, 72, 115, 130, 134, 144, 153, 167, 182, 210, 211, 218, 270, 276, 282, 285, 291, 300], "ζ = 1/2": [31, 36, 37, 40, 50, 60, 63, 75, 126, 129, 134, 141, 152, 169, 182, 210, 210, 217, 274, 278, 281, 284, 289, 300]}, "(0, 0, ζ)": {"ζ = 0": [0, 0, 0, 44, 44, 50, 81, 81, 95, 142, 142, 149, 154, 163, 187, 206, 206, 220, 265, 281, 281, 285, 285, 316], "ζ = 1/4*": [12, 12, 27, 45, 45, 49, 79, 79, 92, 142, 142, 146, 155, 165, 186, 207, 207, 221, 265, 281, 281, 286, 286, 316], "ζ = 1/2*": [23, 23, 43, 48, 48, 55, 73, 73, 86, 138, 143, 143, 155, 169, 183, 208, 208, 223, 264, 280, 280, 290, 290, 316], "ζ = 3/4*": [32, 32, 42, 51, 51, 66, 66, 74, 79, 127, 143, 143, 155, 172, 181, 209, 209, 225, 263, 279, 279, 294, 294, 316], "ζ = 1": [35, 35, 40, 54, 54, 62, 62, 76, 84, 120, 142, 142, 155, 174, 181, 209, 209, 226, 262, 279, 279, 295, 295, 316]}}, "density_of_states": {"bin_width_cm-1": 20, "percent_of_modes": [0, 8, 13, 8, 5, 2, 10, 9, 4, 3, 12, 1, 0, 7, 15, 3]}, "mean_frequency_cm-1": 158, "mean_frequency_by_element_cm-1": {"Ag": 73, "Mg": 247, "In": 126, "Se": 142}, "debye_temperature_of_the_mean_frequency_K": 303, "widest_gap_cm-1": 36, "branch_groups": [{"branches": 15, "range_cm-1": [0, 187], "kinetic_energy_percent": {"Se": 60, "Ag": 20, "In": 12}}, {"branches": 3, "range_cm-1": [206, 226], "kinetic_energy_percent": {"Se": 61, "In": 38}}, {"branches": 6, "range_cm-1": [262, 316], "kinetic_energy_percent": {"Mg": 81, "Se": 19}}], "zero_point_energy_meV_per_atom": 29.4, "vibrational_free_energy_meV_per_atom": {"50 K": 28, "100 K": 22, "200 K": -1, "298 K": -36, "600 K": -184, "1000 K": -441}, "vibrational_entropy_J_per_K_mol_atoms": {"50 K": 6.8, "100 K": 15.6, "200 K": 29.0, "298 K": 38.1, "600 K": 55.0, "1000 K": 67.6}, "isochoric_heat_capacity_J_per_K_mol_atoms": {"50 K": 9.3, "100 K": 16.3, "200 K": 21.9, "298 K": 23.4, "600 K": 24.6, "1000 K": 24.8}, "isochoric_specific_heat_at_298_K_J_per_g_K": 0.319, "mean_on_site_force_constant_N_per_m": {"Ag": 49, "Mg": 97, "In": 147, "Se": 119}, "rms_displacement_along_one_axis_at_298_K_Å": {"Ag": 0.179, "Mg": 0.134, "In": 0.125, "Se": 0.126}, "rms_displacement_along_one_axis_at_0_K_Å": {"Ag": 0.055, "Mg": 0.062, "In": 0.043, "Se": 0.047}, "rms_displacement_by_axis_at_298_K_Å": {"Ag": {"c": 0.187, "perpendicular to c": 0.176}, "Mg": {"c": 0.136, "perpendicular to c": 0.132}, "In": {"c": 0.122, "perpendicular to c": 0.127}, "Se": {"c": 0.129, "perpendicular to c": 0.125}}}, "structure": {"cell": {"a": 6.051, "c": 11.708}, "sites": [["Ag", "2a", 0, 0, 0], ["Mg", "4d", 0, 0.5, 0.25], ["In", "2b", 0, 0, 0.5], ["Se", "8i", 0.2457, 0.2457, 0.371]], "relaxed_in": "r²SCAN+rVV10", "starting_structure": "a calculated one from the Alexandria database"}, "ground_state": {"method": "r²SCAN+rVV10", "program": "dft", "energy_above_hull_meV_per_atom": 17, "magnetic_order": "none"}, "notes_on_the_results": {"notes": ["The zone's boundary is listed only where a wave doubles the cell. The softest mode there has 51% of its kinetic energy on Ag, 32% on Se and 17% on In, and moves the atoms mostly perpendicular to c. Ag moves furthest."]}, "run_times": {"this_property": ["r²SCAN+rVV10 single point (8 atoms, 128 k-points): 14 s on 4 vCPUs (AMD EPYC).", "r²SCAN+rVV10 single point, 34 runs: from 9 s (8 atoms, 128 k-points) to 61 s (16 atoms, 64 k-points) on 16 vCPUs, summing to 11 min.", "r²SCAN DFPT permittivity and Born charges with their ground state (8 atoms, 75 k-points, further k-points of its own for the field's response): 56 s on 4 vCPUs (AMD EPYC).", "phonopy, phonon spectrum and thermal properties from given force constants (8 atoms): 2 s on 4 vCPUs (AMD EPYC).", "phonopy, phonon density of states from given force constants (8 atoms): 2 s on 4 vCPUs (AMD EPYC).", "phonopy, phonon dispersion from given force constants (8 atoms): 2 s on 4 vCPUs (AMD EPYC).", "Together these used 2.9 vCPU-hours."]}}